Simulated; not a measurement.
{"formula": "Na2Cd(SO4)2", "space_group": "C2/c", "property": "lattice thermal conductivity", "of": {"temperature_K": 300}, "method": {"name": "harmonic phonons by finite displacements in r²SCAN", "program": "Our DFT code for the forces and phonopy 4.13 for the interpolation, with our own scripts for the force constants and sums", "known_error": "In our tests of r²SCAN, 11 of 136 crystals with a measured structure had an imaginary mode, and in 7 crystals whose lowest mode was at 20i to 73i cm⁻¹, VASP's lay within 9 cm⁻¹ of it."}, "notes": ["Wavevectors q are in the reciprocal axes of the conventional cell.", "The remaining notes are on the crystal's structure and ground state.", "The gap in r²SCAN is typically 20 to 30% too narrow, by our tests."], "values": {"conductivity_W_per_m_K": null}, "structure": {"cell": {"a": 10.005, "b": 8.211, "c": 8.606, "beta": 113.86}, "sites": [["Na", "8f", 0.1379, 0.0551, 0.436], ["Cd", "4e", 0, 0.5657, 0.25], ["S", "8f", 0.1895, 0.2866, 0.1883], ["O", "8f", 0.1157, 0.1283, 0.1336], ["O", "8f", 0.1363, 0.4106, 0.0524], ["O", "8f", 0.1497, 0.2288, 0.7527], ["O", "8f", 0.1587, 0.3461, 0.3348]], "relaxed_in": "r²SCAN", "starting_structure": "a measured one from the Crystallography Open Database"}, "ground_state": {"method": "r²SCAN", "program": "our DFT code", "energy_above_hull_meV_per_atom": 0, "magnetic_order": "none"}, "notes_on_the_results": {"notes": ["No conductivity was calculated, since the Boltzmann equation needs every phonon to be real.", "There are imaginary modes at 4 of the 6 wavevectors that were calculated. The lowest calculated mode is 62i cm⁻¹ at q = (1/2, 1/2, 1/2). It has 74% of its kinetic energy on O and 13% on Na. O moves furthest. So the crystal would distort at 0 K, unless zero-point motion prevents it. Heat can make such a structure stable, which harmonic phonons can't show."]}, "run_times": {"this_property": ["Our DFT code, r²SCAN single point (26 atoms, 4×4×4 k-mesh): 27 s on 4 vCPUs (AMD EPYC).", "Our DFT code, r²SCAN single point, 181 runs: from 9 s (26 atoms, 4×4×4 k-mesh) to 56 s (52 atoms, 32 k-points) on 16 vCPUs, summing to 73 min.", "Our DFT code, r²SCAN DFPT permittivity and Born charges with their ground state (26 atoms, 32 k-points, further k-points of its own for the field's response): 20 s on 16 vCPUs (AMD EPYC).", "phonopy, phonon spectrum and thermal properties from given force constants (26 atoms): 8 s on 4 vCPUs (AMD EPYC).", "phonopy, phonon density of states from given force constants (26 atoms): 4 s on 4 vCPUs (AMD EPYC).", "Together these used 20 vCPU-hours."]}}